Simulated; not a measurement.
{"material": "amorphous Ta₀.₈Zn₀.₂O₂.₂ on GaN", "family": "amorphous insulators on GaN and silicon carbide", "design": {"channel": "GaN", "host": "Ta", "guest": "Zn", "share": 0.2, "nitrogen": 0}, "what": "one periodic stack of amorphous Ta₀.₈Zn₀.₂O₂.₂ and GaN(0001), with two interfaces", "formula": "Ga120Ta28Zn7H18N120O86", "method": "Quenched from the melt with the learned potential PET-MAD, and partly relaxed in r²SCAN with the channel's inner planes held. The barriers use this stack's line-up, HSE06 edges for the channel, and dielectric-dependent PBE0 edges for the vibrating glass. The channel is two mirrored halves, whose backs are capped with hydrogen and face each other across a gap.", "check_against_measurements": {"summary": "Barriers for holes were compared with 18 photoemission values from three groups, mostly of simple oxides on GaN. A change of insulator within one group's values was 0.63 eV off, against 1.03 eV for predicting no change, but among the metal oxides alone it was hardly better than predicting no change. Barriers for electrons failed the same check (1.6 eV off, no better than no change), and oxynitrides, the interface's own dipole and the other properties are unchecked.", "properties": {"barrier for holes": {"bar": "missed, with an error in a change of 0.63 eV, where 0.5 was allowed and predicting no change gives 1.03", "least_change_taken_as_resolved": "0.65 eV"}}, "failed": {"barrier for electrons": "an error in a change of 1.63 eV, against a bar of 0.50 and 1.60 for predicting no change"}}, "known_limit": "Against 12 measured cases on GaN and SiC, ten of this method's conduction edges were within about 0.8 eV, as often high as low. MgO's was about 3 eV too low, and that of an oxide of Al and Ti 1.5 eV too high. So a change in the barrier for electrons between insulators was no better than predicting none.", "caveats": ["By our own rule, a cell is partly crystallised if its cations' strongest Bragg peak is over half a perfect crystal's. Glassy ones have 0.15 to 0.4 of it, and some lie between.", "The hybrid's gaps of these glasses can miss those of real films by about 2 eV either way. Silica's is 9.9 eV against a measured 8.9 (Afanas'ev and Stesmans, 2000), and MgO's barriers on GaN are 2.3 eV for holes and 0.1 for electrons, against a measured 1.2 and 2.8 (Supardan and colleagues, 2019)."], "against_photoemission": "This very pair wasn't compared. In the check's Ta₂O₅ on GaN, the insulator's conduction edge over the channel's valence edge is 0.78 eV above one group's measured value, and the barrier for holes is 0.44 eV above one group's measured value. This design may miss by another amount.", "quench_ps": 13.8, "partly_crystallised": false, "strongest_bragg_peak_of_the_cations": 0.262, "barriers_ev": {"electrons": 1.339, "holes": 1.164}, "r2scan_gap_at_one_k_point_ev": 2.403, "largest_force_left_ev_angstrom": 0.343, "structure_from_learned_potential": {"lattice_angstrom": [[9.567, 5.524, 0.0], [-9.567, 5.524, 0.0], [0.0, 0.0, 46.714]], "sites_fractional": [["Ga", 0.0071, 0.505, 0.5996], ["Ga", 0.1696, 0.835, 0.6003], ["Ga", 0.0051, 0.0044, 0.6001], ["Ga", 0.1719, 0.339, 0.5998], ["Ga", 0.3397, 0.6731, 0.5995], ["Ga", 0.3396, 0.1741, 0.5997], ["Ga", 0.502, 0.5019, 0.5997], ["Ga", 0.6752, 0.8345, 0.6], ["Ga", 0.5043, 0.0073, 0.602], ["Ga", 0.6718, 0.3378, 0.6], ["Ga", 0.8371, 0.6698, 0.6028], ["Ga", 0.8403, 0.1704, 0.5995], ["N", 0.1738, 0.6722, 0.5861], ["N", 0.336, 0.0035, 0.5873], ["N", 0.1716, 0.1713, 0.5864], ["N", 0.3365, 0.5058, 0.5863], ["N", 0.5092, 0.8415, 0.5881], ["N", 0.5054, 0.3373, 0.586], ["N", 0.6708, 0.6656, 0.5869], ["N", 0.8382, 0.0021, 0.5863], ["N", 0.6725, 0.1702, 0.5873], ["N", 0.8382, 0.5046, 0.5874], ["N", 0.0014, 0.8355, 0.5874], ["N", 0.0057, 0.3389, 0.5863], ["Ga", 0.1677, 0.6675, 0.5447], ["Ga", 0.3336, 0.0003, 0.5453], ["Ga", 0.1672, 0.1671, 0.5449], ["Ga", 0.3336, 0.5006, 0.5448], ["Ga", 0.5017, 0.8351, 0.5455], ["Ga", 0.5006, 0.3338, 0.5447], ["Ga", 0.6677, 0.6662, 0.5452], ["Ga", 0.8341, 0.0001, 0.5448], ["Ga", 0.6673, 0.1669, 0.5453], ["Ga", 0.8337, 0.501, 0.5454], ["Ga", 0.9996, 0.8332, 0.5455], ["Ga", 0.0009, 0.3342, 0.5448], ["N", 0.0, 0.5, 0.5313], ["N", 0.1667, 0.8333, 0.5313], ["N", 0.0, 0.0, 0.5313], ["N", 0.1667, 0.3333, 0.5313], ["N", 0.3333, 0.6667, 0.5313], ["N", 0.3333, 0.1667, 0.5313], ["N", 0.5, 0.5, 0.5313], ["N", 0.6667, 0.8333, 0.5313], ["N", 0.5, 0.0, 0.5313], ["N", 0.6667, 0.3333, 0.5313], ["N", 0.8333, 0.6667, 0.5313], ["N", 0.8333, 0.1667, 0.5313], ["Ga", 0.0, 0.5, 0.4894], ["Ga", 0.1667, 0.8333, 0.4894], ["Ga", 0.0, 0.0, 0.4894], ["Ga", 0.1667, 0.3333, 0.4894], ["Ga", 0.3333, 0.6667, 0.4894], ["Ga", 0.3333, 0.1667, 0.4894], ["Ga", 0.5, 0.5, 0.4894], ["Ga", 0.6667, 0.8333, 0.4894], ["Ga", 0.5, 0.0, 0.4894], ["Ga", 0.6667, 0.3333, 0.4894], ["Ga", 0.8333, 0.6667, 0.4894], ["Ga", 0.8333, 0.1667, 0.4894], ["N", 0.1667, 0.6667, 0.4757], ["N", 0.3333, 1.0, 0.4757], ["N", 0.1667, 0.1667, 0.4757], ["N", 0.3333, 0.5, 0.4757], ["N", 0.5, 0.8333, 0.4757], ["N", 0.5, 0.3333, 0.4757], ["N", 0.6667, 0.6667, 0.4757], ["N", 0.8333, 1.0, 0.4757], ["N", 0.6667, 0.1667, 0.4757], ["N", 0.8333, 0.5, 0.4757], ["N", 0.0, 0.8333, 0.4757], ["N", 1.0, 0.3333, 0.4757], ["Ga", 0.1667, 0.6667, 0.4338], ["Ga", 0.3333, 1.0, 0.4338], ["Ga", 0.1667, 0.1667, 0.4338], ["Ga", 0.3333, 0.5, 0.4338], ["Ga", 0.5, 0.8333, 0.4338], ["Ga", 0.5, 0.3333, 0.4338], ["Ga", 0.6667, 0.6667, 0.4338], ["Ga", 0.8333, 1.0, 0.4338], ["Ga", 0.6667, 0.1667, 0.4338], ["Ga", 0.8333, 0.5, 0.4338], ["Ga", 0.0, 0.8333, 0.4338], ["Ga", 1.0, 0.3333, 0.4338], ["N", 0.0, 0.5, 0.4201], ["N", 0.1667, 0.8333, 0.4201], ["N", 0.0, 0.0, 0.4201], ["N", 0.1667, 0.3333, 0.4201], ["N", 0.3333, 0.6667, 0.4201], ["N", 0.3333, 0.1667, 0.4201], ["N", 0.5, 0.5, 0.4201], ["N", 0.6667, 0.8333, 0.4201], ["N", 0.5, 0.0, 0.4201], ["N", 0.6667, 0.3333, 0.4201], ["N", 0.8333, 0.6667, 0.4201], ["N", 0.8333, 0.1667, 0.4201], ["Ga", 0.0, 0.5, 0.3782], ["Ga", 0.1667, 0.8333, 0.3782], ["Ga", 0.0, 0.0, 0.3782], ["Ga", 0.1667, 0.3333, 0.3782], ["Ga", 0.3333, 0.6667, 0.3782], ["Ga", 0.3333, 0.1667, 0.3782], ["Ga", 0.5, 0.5, 0.3782], ["Ga", 0.6667, 0.8333, 0.3782], ["Ga", 0.5, 0.0, 0.3782], ["Ga", 0.6667, 0.3333, 0.3782], ["Ga", 0.8333, 0.6667, 0.3782], ["Ga", 0.8333, 0.1667, 0.3782], ["N", 0.1667, 0.6667, 0.3645], ["N", 0.3333, 1.0, 0.3645], ["N", 0.1667, 0.1667, 0.3645], ["N", 0.3333, 0.5, 0.3645], ["N", 0.5, 0.8333, 0.3645], ["N", 0.5, 0.3333, 0.3645], ["N", 0.6667, 0.6667, 0.3645], ["N", 0.8333, 1.0, 0.3645], ["N", 0.6667, 0.1667, 0.3645], ["N", 0.8333, 0.5, 0.3645], ["N", 0.0, 0.8333, 0.3645], ["N", 1.0, 0.3333, 0.3645], ["H", 0.3333, 1.0, 0.3427], ["H", 0.1667, 0.1667, 0.3427], ["H", 0.3333, 0.5, 0.3427], ["H", 0.5, 0.8333, 0.3427], ["H", 0.6667, 0.6667, 0.3427], ["H", 0.6667, 0.1667, 0.3427], ["H", 0.8333, 0.5, 0.3427], ["H", 0.0, 0.8333, 0.3427], ["H", 1.0, 0.3333, 0.3427], ["Ga", 0.9977, 0.4951, 0.9988], ["Ga", 0.1688, 0.8351, 0.0014], ["Ga", 0.0024, 0.0003, 0.0024], ["Ga", 0.168, 0.3353, 0.9998], ["Ga", 0.3342, 0.6634, 0.0029], ["Ga", 0.3414, 0.1694, 0.9981], ["Ga", 0.5006, 0.4994, 0.001], ["Ga", 0.668, 0.8356, 0.0008], ["Ga", 0.5001, 0.9994, 0.0002], ["Ga", 0.6708, 0.3372, 0.9991], ["Ga", 0.8383, 0.6674, 0.0007], ["Ga", 0.8402, 0.1681, 0.0009], ["N", 0.1641, 0.6641, 0.0129], ["N", 0.3348, 0.0028, 0.014], ["N", 0.1728, 0.1691, 0.0122], ["N", 0.3344, 0.4966, 0.0154], ["N", 0.5005, 0.8335, 0.015], ["N", 0.5037, 0.3335, 0.0138], ["N", 0.6698, 0.667, 0.0129], ["N", 0.8358, 0.0006, 0.0149], ["N", 0.6709, 0.1691, 0.0123], ["N", 0.836, 0.5007, 0.014], ["N", 0.0013, 0.8331, 0.0151], ["N", 0.0036, 0.3356, 0.0145], ["Ga", 0.1655, 0.6658, 0.0553], ["Ga", 0.3338, 0.001, 0.0555], ["Ga", 0.1686, 0.1678, 0.0549], ["Ga", 0.3334, 0.499, 0.0563], ["Ga", 0.5004, 0.8338, 0.056], ["Ga", 0.5004, 0.3329, 0.0553], ["Ga", 0.6672, 0.6667, 0.0553], ["Ga", 0.8334, 0.0001, 0.0561], ["Ga", 0.6673, 0.1673, 0.0549], ["Ga", 0.8338, 0.4998, 0.0555], ["Ga", 1.0, 0.833, 0.0562], ["Ga", 0.0009, 0.3342, 0.0558], ["N", 0.0, 0.5, 0.0693], ["N", 0.1667, 0.8333, 0.0693], ["N", 0.0, 0.0, 0.0693], ["N", 0.1667, 0.3333, 0.0693], ["N", 0.3333, 0.6667, 0.0693], ["N", 0.3333, 0.1667, 0.0693], ["N", 0.5, 0.5, 0.0693], ["N", 0.6667, 0.8333, 0.0693], ["N", 0.5, 0.0, 0.0693], ["N", 0.6667, 0.3333, 0.0693], ["N", 0.8333, 0.6667, 0.0693], ["N", 0.8333, 0.1667, 0.0693], ["Ga", 0.0, 0.5, 0.1112], ["Ga", 0.1667, 0.8333, 0.1112], ["Ga", 0.0, 0.0, 0.1112], ["Ga", 0.1667, 0.3333, 0.1112], ["Ga", 0.3333, 0.6667, 0.1112], ["Ga", 0.3333, 0.1667, 0.1112], ["Ga", 0.5, 0.5, 0.1112], ["Ga", 0.6667, 0.8333, 0.1112], ["Ga", 0.5, 0.0, 0.1112], ["Ga", 0.6667, 0.3333, 0.1112], ["Ga", 0.8333, 0.6667, 0.1112], ["Ga", 0.8333, 0.1667, 0.1112], ["N", 0.1667, 0.6667, 0.1249], ["N", 0.3333, 1.0, 0.1249], ["N", 0.1667, 0.1667, 0.1249], ["N", 0.3333, 0.5, 0.1249], ["N", 0.5, 0.8333, 0.1249], ["N", 0.5, 0.3333, 0.1249], ["N", 0.6667, 0.6667, 0.1249], ["N", 0.8333, 1.0, 0.1249], ["N", 0.6667, 0.1667, 0.1249], ["N", 0.8333, 0.5, 0.1249], ["N", 0.0, 0.8333, 0.1249], ["N", 1.0, 0.3333, 0.1249], ["Ga", 0.1667, 0.6667, 0.1668], ["Ga", 0.3333, 1.0, 0.1668], ["Ga", 0.1667, 0.1667, 0.1668], ["Ga", 0.3333, 0.5, 0.1668], ["Ga", 0.5, 0.8333, 0.1668], ["Ga", 0.5, 0.3333, 0.1668], ["Ga", 0.6667, 0.6667, 0.1668], ["Ga", 0.8333, 1.0, 0.1668], ["Ga", 0.6667, 0.1667, 0.1668], ["Ga", 0.8333, 0.5, 0.1668], ["Ga", 0.0, 0.8333, 0.1668], ["Ga", 1.0, 0.3333, 0.1668], ["N", 0.0, 0.5, 0.1805], ["N", 0.1667, 0.8333, 0.1805], ["N", 0.0, 0.0, 0.1805], ["N", 0.1667, 0.3333, 0.1805], ["N", 0.3333, 0.6667, 0.1805], ["N", 0.3333, 0.1667, 0.1805], ["N", 0.5, 0.5, 0.1805], ["N", 0.6667, 0.8333, 0.1805], ["N", 0.5, 0.0, 0.1805], ["N", 0.6667, 0.3333, 0.1805], ["N", 0.8333, 0.6667, 0.1805], ["N", 0.8333, 0.1667, 0.1805], ["Ga", 0.0, 0.5, 0.2224], ["Ga", 0.1667, 0.8333, 0.2224], ["Ga", 0.0, 0.0, 0.2224], ["Ga", 0.1667, 0.3333, 0.2224], ["Ga", 0.3333, 0.6667, 0.2224], ["Ga", 0.3333, 0.1667, 0.2224], ["Ga", 0.5, 0.5, 0.2224], ["Ga", 0.6667, 0.8333, 0.2224], ["Ga", 0.5, 0.0, 0.2224], ["Ga", 0.6667, 0.3333, 0.2224], ["Ga", 0.8333, 0.6667, 0.2224], ["Ga", 0.8333, 0.1667, 0.2224], ["N", 0.1667, 0.6667, 0.2361], ["N", 0.3333, 1.0, 0.2361], ["N", 0.1667, 0.1667, 0.2361], ["N", 0.3333, 0.5, 0.2361], ["N", 0.5, 0.8333, 0.2361], ["N", 0.5, 0.3333, 0.2361], ["N", 0.6667, 0.6667, 0.2361], ["N", 0.8333, 1.0, 0.2361], ["N", 0.6667, 0.1667, 0.2361], ["N", 0.8333, 0.5, 0.2361], ["N", 0.0, 0.8333, 0.2361], ["N", 1.0, 0.3333, 0.2361], ["H", 0.3333, 1.0, 0.2579], ["H", 0.1667, 0.1667, 0.2579], ["H", 0.3333, 0.5, 0.2579], ["H", 0.5, 0.8333, 0.2579], ["H", 0.6667, 0.6667, 0.2579], ["H", 0.6667, 0.1667, 0.2579], ["H", 0.8333, 0.5, 0.2579], ["H", 0.0, 0.8333, 0.2579], ["H", 1.0, 0.3333, 0.2579], ["O", 0.3918, 0.3962, 0.9143], ["O", 0.8647, 0.8833, 0.9148], ["Ta", 0.4685, 0.2566, 0.8601], ["O", 0.4335, 0.8447, 0.8451], ["O", 0.4832, 0.0525, 0.7431], ["O", 0.1922, 0.6859, 0.6871], ["Ta", 0.9362, 0.0225, 0.8025], ["O", 0.166, 0.4675, 0.9141], ["O", 0.2537, 0.7887, 0.7451], ["O", 0.9431, 0.7461, 0.7516], ["Ta", 0.1248, 0.8409, 0.8745], ["O", 0.0711, 0.1439, 0.8282], ["O", 0.0242, 0.954, 0.8702], ["O", 0.9133, 0.4057, 0.8528], ["Ta", 0.5175, 0.1938, 0.6631], ["Zn", 0.348, 0.997, 0.9371], ["Ta", 0.0921, 0.1721, 0.8696], ["Ta", 0.0174, 0.173, 0.6623], ["O", 0.1618, 0.8563, 0.9623], ["O", 0.177, 0.3265, 0.6395], ["O", 0.8837, 0.1708, 0.6372], ["O", 0.4756, 0.476, 0.9616], ["O", 0.8084, 0.8614, 0.8246], ["O", 0.0437, 0.1918, 0.9104], ["O", 0.6582, 0.1922, 0.6928], ["O", 0.3295, 0.0478, 0.686], ["Ta", 0.8961, 0.2444, 0.7706], ["O", 0.7742, 0.1472, 0.7365], ["Zn", 0.4967, 0.8304, 0.9472], ["O", 0.7357, 0.7177, 0.7102], ["O", 0.2053, 0.7216, 0.8878], ["O", 0.8235, 0.1224, 0.8052], ["O", 0.5522, 0.9916, 0.7968], ["O", 0.9921, 0.9776, 0.963], ["Ta", 0.3676, 0.7032, 0.6776], ["O", 0.0285, 0.5359, 0.6383], ["O", 0.3174, 0.591, 0.8691], ["O", 0.3019, 0.9151, 0.7951], ["O", 0.9817, 0.2949, 0.6885], ["O", 0.2832, 0.9612, 0.8547], ["O", 0.4189, 0.8883, 0.6975], ["Ta", 0.4171, 0.8481, 0.7703], ["O", 0.5064, 0.6029, 0.826], ["Zn", 0.1849, 0.008, 0.6561], ["Ta", 0.353, 0.3704, 0.6672], ["Ta", 0.5121, 0.3477, 0.934], ["O", 0.8732, 0.0769, 0.865], ["O", 0.0084, 0.7001, 0.8501], ["O", 0.1068, 0.3453, 0.8642], ["O", 0.4708, 0.4863, 0.6381], ["Zn", 0.8325, 0.9935, 0.9441], ["O", 0.8448, 0.935, 0.764], ["O", 0.8951, 0.1741, 0.9632], ["O", 0.0584, 0.8151, 0.6911], ["Zn", 0.3422, 0.6201, 0.8259], ["O", 0.956, 0.4538, 0.9594], ["O", 0.7486, 0.6959, 0.8648], ["O", 0.5624, 0.8637, 0.7438], ["Ta", 0.0197, 0.8552, 0.9384], ["O", 0.0576, 0.6738, 0.7905], ["O", 0.4454, 0.6792, 0.9173], ["O", 0.9458, 0.4545, 0.9064], ["O", 0.3869, 0.1866, 0.958], ["Ta", 0.2345, 0.8858, 0.709], ["O", 0.3515, 0.1914, 0.6399], ["Ta", 0.6805, 0.6327, 0.8263], ["Ta", 0.81, 0.8808, 0.8755], ["O", 0.6789, 0.3801, 0.9601], ["O", 0.7967, 0.1914, 0.9146], ["O", 0.4505, 0.9352, 0.9066], ["O", 0.7852, 0.539, 0.8162], ["O", 0.8896, 0.5011, 0.69], ["O", 0.033, 0.2024, 0.772], ["O", 0.147, 0.5799, 0.8342], ["Ta", 0.0063, 0.658, 0.6622], ["O", 0.1527, 0.8274, 0.6397], ["O", 0.1883, 0.9703, 0.7391], ["O", 0.5796, 0.8184, 0.6849], ["O", 0.5019, 0.2217, 0.9021], ["O", 0.6512, 0.327, 0.6394], ["O", 0.5989, 0.1411, 0.8554], ["Ta", 0.9565, 0.5428, 0.8196], ["O", 0.3672, 0.6878, 0.7878], ["O", 0.684, 0.6542, 0.7816], ["O", 0.4375, 0.1783, 0.8231], ["O", 0.1847, 0.2118, 0.6838], ["Ta", 0.1053, 0.514, 0.8735], ["O", 0.8815, 0.675, 0.9608], ["Ta", 0.7448, 0.8247, 0.6766], ["O", 0.4798, 0.9826, 0.9618], ["Ta", 0.3274, 0.5017, 0.937], ["O", 0.0321, 0.0266, 0.64], ["O", 0.6288, 0.8556, 0.8808], ["O", 0.346, 0.6462, 0.9646], ["Ta", 0.448, 0.0077, 0.8269], ["O", 0.9465, 0.3991, 0.7411], ["Ta", 0.5872, 0.0159, 0.7203], ["Zn", 0.8134, 0.2018, 0.8449], ["O", 0.9152, 0.3856, 0.7958], ["O", 0.497, 0.0423, 0.6406], ["O", 0.8735, 0.0046, 0.6859], ["Ta", 0.9757, 0.3005, 0.9302], ["O", 0.0614, 0.9481, 0.794], ["O", 0.2857, 0.2226, 0.8683], ["O", 0.3527, 0.5293, 0.6868], ["O", 0.7186, 0.8143, 0.6375], ["Ta", 0.4276, 0.7775, 0.8838], ["Ta", 0.1268, 0.8513, 0.7728], ["Ta", 0.8567, 0.5235, 0.9323], ["O", 0.5759, 0.436, 0.8513], ["Ta", 0.7854, 0.7577, 0.7507], ["O", 0.483, 0.3326, 0.6845], ["Ta", 0.8605, 0.3355, 0.7062], ["Zn", 0.6163, 0.1167, 0.8982], ["O", 0.361, 0.7003, 0.6392], ["O", 0.9663, 0.7001, 0.911], ["O", 0.8623, 0.6689, 0.6431], ["O", 0.689, 0.4816, 0.9145], ["O", 0.1707, 0.3614, 0.9604], ["O", 0.6689, 0.8555, 0.9622], ["O", 0.177, 0.9538, 0.9131]]}, "structure_after_r2scan": {"lattice_angstrom": [[9.567, 5.524, 0.0], [-9.567, 5.524, 0.0], [0.0, 0.0, 46.714]], "sites_fractional": [["Ga", 0.0015, 0.5007, 0.5982], ["Ga", 0.1654, 0.8295, 0.6007], ["Ga", 0.0034, 0.0026, 0.6003], ["Ga", 0.1694, 0.337, 0.6], ["Ga", 0.3365, 0.6702, 0.5997], ["Ga", 0.3362, 0.1716, 0.5995], ["Ga", 0.4994, 0.4995, 0.5995], ["Ga", 0.6708, 0.8316, 0.601], ["Ga", 0.5006, 0.0039, 0.602], ["Ga", 0.6689, 0.3353, 0.5997], ["Ga", 0.8343, 0.6666, 0.6026], ["Ga", 0.8378, 0.1673, 0.5997], ["N", 0.1704, 0.6685, 0.586], ["N", 0.3319, 0.9998, 0.5874], ["N", 0.1692, 0.17, 0.5863], ["N", 0.334, 0.5036, 0.5862], ["N", 0.5061, 0.8389, 0.5881], ["N", 0.5025, 0.3347, 0.5858], ["N", 0.6687, 0.6648, 0.5873], ["N", 0.8351, 0.9981, 0.5867], ["N", 0.67, 0.1674, 0.5874], ["N", 0.8336, 0.502, 0.5866], ["N", 0.9994, 0.8333, 0.5875], ["N", 0.0029, 0.3351, 0.586], ["Ga", 0.1676, 0.6674, 0.5447], ["Ga", 0.333, 0.9997, 0.5455], ["Ga", 0.1669, 0.1671, 0.5449], ["Ga", 0.333, 0.5004, 0.5448], ["Ga", 0.5015, 0.8348, 0.5457], ["Ga", 0.5003, 0.3335, 0.5446], ["Ga", 0.6676, 0.6664, 0.5454], ["Ga", 0.8336, 0.9994, 0.5451], ["Ga", 0.6669, 0.1665, 0.5454], ["Ga", 0.8329, 0.5008, 0.5451], ["Ga", 0.9995, 0.833, 0.5456], ["Ga", 0.0007, 0.3335, 0.5447], ["N", 0.0, 0.5, 0.5313], ["N", 0.1667, 0.8333, 0.5313], ["N", 0.0, 0.0, 0.5313], ["N", 0.1667, 0.3333, 0.5313], ["N", 0.3333, 0.6667, 0.5313], ["N", 0.3333, 0.1667, 0.5313], ["N", 0.5, 0.5, 0.5313], ["N", 0.6667, 0.8333, 0.5313], ["N", 0.5, 0.0, 0.5313], ["N", 0.6667, 0.3333, 0.5313], ["N", 0.8333, 0.6667, 0.5313], ["N", 0.8333, 0.1667, 0.5313], ["Ga", 0.0, 0.5, 0.4894], ["Ga", 0.1667, 0.8333, 0.4894], ["Ga", 0.0, 0.0, 0.4894], ["Ga", 0.1667, 0.3333, 0.4894], ["Ga", 0.3333, 0.6667, 0.4894], ["Ga", 0.3333, 0.1667, 0.4894], ["Ga", 0.5, 0.5, 0.4894], ["Ga", 0.6667, 0.8333, 0.4894], ["Ga", 0.5, 0.0, 0.4894], ["Ga", 0.6667, 0.3333, 0.4894], ["Ga", 0.8333, 0.6667, 0.4894], ["Ga", 0.8333, 0.1667, 0.4894], ["N", 0.1667, 0.6667, 0.4757], ["N", 0.3333, 1.0, 0.4757], ["N", 0.1667, 0.1667, 0.4757], ["N", 0.3333, 0.5, 0.4757], ["N", 0.5, 0.8333, 0.4757], ["N", 0.5, 0.3333, 0.4757], ["N", 0.6667, 0.6667, 0.4757], ["N", 0.8333, 1.0, 0.4757], ["N", 0.6667, 0.1667, 0.4757], ["N", 0.8333, 0.5, 0.4757], ["N", 0.0, 0.8333, 0.4757], ["N", 1.0, 0.3333, 0.4757], ["Ga", 0.1667, 0.6667, 0.4338], ["Ga", 0.3333, 1.0, 0.4338], ["Ga", 0.1667, 0.1667, 0.4338], ["Ga", 0.3333, 0.5, 0.4338], ["Ga", 0.5, 0.8333, 0.4338], ["Ga", 0.5, 0.3333, 0.4338], ["Ga", 0.6667, 0.6667, 0.4338], ["Ga", 0.8333, 1.0, 0.4338], ["Ga", 0.6667, 0.1667, 0.4338], ["Ga", 0.8333, 0.5, 0.4338], ["Ga", 0.0, 0.8333, 0.4338], ["Ga", 1.0, 0.3333, 0.4338], ["N", 0.0, 0.5, 0.4201], ["N", 0.1667, 0.8333, 0.4201], ["N", 0.0, 0.0, 0.4201], ["N", 0.1667, 0.3333, 0.4201], ["N", 0.3333, 0.6667, 0.4201], ["N", 0.3333, 0.1667, 0.4201], ["N", 0.5, 0.5, 0.4201], ["N", 0.6667, 0.8333, 0.4201], ["N", 0.5, 0.0, 0.4201], ["N", 0.6667, 0.3333, 0.4201], ["N", 0.8333, 0.6667, 0.4201], ["N", 0.8333, 0.1667, 0.4201], ["Ga", 0.0, 0.5, 0.3782], ["Ga", 0.1667, 0.8333, 0.3782], ["Ga", 0.0, 0.0, 0.3782], ["Ga", 0.1667, 0.3333, 0.3782], ["Ga", 0.3333, 0.6667, 0.3782], ["Ga", 0.3333, 0.1667, 0.3782], ["Ga", 0.5, 0.5, 0.3782], ["Ga", 0.6667, 0.8333, 0.3782], ["Ga", 0.5, 0.0, 0.3782], ["Ga", 0.6667, 0.3333, 0.3782], ["Ga", 0.8333, 0.6667, 0.3782], ["Ga", 0.8333, 0.1667, 0.3782], ["N", 0.1667, 0.6667, 0.3645], ["N", 0.3333, 1.0, 0.3645], ["N", 0.1667, 0.1667, 0.3645], ["N", 0.3333, 0.5, 0.3645], ["N", 0.5, 0.8333, 0.3645], ["N", 0.5, 0.3333, 0.3645], ["N", 0.6667, 0.6667, 0.3645], ["N", 0.8333, 1.0, 0.3645], ["N", 0.6667, 0.1667, 0.3645], ["N", 0.8333, 0.5, 0.3645], ["N", 0.0, 0.8333, 0.3645], ["N", 1.0, 0.3333, 0.3645], ["H", 0.3333, 1.0, 0.3427], ["H", 0.1667, 0.1667, 0.3427], ["H", 0.3333, 0.5, 0.3427], ["H", 0.5, 0.8333, 0.3427], ["H", 0.6667, 0.6667, 0.3427], ["H", 0.6667, 0.1667, 0.3427], ["H", 0.8333, 0.5, 0.3427], ["H", 0.0, 0.8333, 0.3427], ["H", 1.0, 0.3333, 0.3427], ["Ga", 0.9928, 0.4931, 0.9985], ["Ga", 0.1647, 0.8341, 0.001], ["Ga", 0.9985, 0.9995, 0.0024], ["Ga", 0.1642, 0.334, 1.0], ["Ga", 0.3294, 0.6617, 0.003], ["Ga", 0.3374, 0.1678, 0.9982], ["Ga", 0.496, 0.4983, 0.0006], ["Ga", 0.6637, 0.8338, 0.0008], ["Ga", 0.4959, 0.9973, 0.9997], ["Ga", 0.6663, 0.3362, 0.999], ["Ga", 0.8343, 0.6662, 0.0012], ["Ga", 0.8351, 0.1669, 0.001], ["N", 0.1594, 0.6629, 0.0128], ["N", 0.3313, 0.0012, 0.0138], ["N", 0.1694, 0.1679, 0.0123], ["N", 0.3308, 0.4955, 0.0154], ["N", 0.4964, 0.8318, 0.0149], ["N", 0.4998, 0.3329, 0.0137], ["N", 0.6658, 0.6654, 0.0129], ["N", 0.832, 0.9998, 0.0148], ["N", 0.6661, 0.1677, 0.0121], ["N", 0.8321, 0.4991, 0.0139], ["N", 0.9981, 0.8325, 0.015], ["N", 0.9996, 0.3342, 0.0144], ["Ga", 0.1647, 0.6657, 0.0552], ["Ga", 0.3334, 0.0008, 0.0554], ["Ga", 0.1683, 0.1677, 0.055], ["Ga", 0.3331, 0.4989, 0.0563], ["Ga", 0.4999, 0.8338, 0.0559], ["Ga", 0.4999, 0.333, 0.0553], ["Ga", 0.6665, 0.6664, 0.0553], ["Ga", 0.8329, 0.0, 0.0561], ["Ga", 0.6664, 0.167, 0.0548], ["Ga", 0.8333, 0.4995, 0.0555], ["Ga", 0.9998, 0.833, 0.0562], ["Ga", 0.0004, 0.3341, 0.0557], ["N", 0.0, 0.5, 0.0693], ["N", 0.1667, 0.8333, 0.0693], ["N", 0.0, 0.0, 0.0693], ["N", 0.1667, 0.3333, 0.0693], ["N", 0.3333, 0.6667, 0.0693], ["N", 0.3333, 0.1667, 0.0693], ["N", 0.5, 0.5, 0.0693], ["N", 0.6667, 0.8333, 0.0693], ["N", 0.5, 0.0, 0.0693], ["N", 0.6667, 0.3333, 0.0693], ["N", 0.8333, 0.6667, 0.0693], ["N", 0.8333, 0.1667, 0.0693], ["Ga", 0.0, 0.5, 0.1112], ["Ga", 0.1667, 0.8333, 0.1112], ["Ga", 0.0, 0.0, 0.1112], ["Ga", 0.1667, 0.3333, 0.1112], ["Ga", 0.3333, 0.6667, 0.1112], ["Ga", 0.3333, 0.1667, 0.1112], ["Ga", 0.5, 0.5, 0.1112], ["Ga", 0.6667, 0.8333, 0.1112], ["Ga", 0.5, 0.0, 0.1112], ["Ga", 0.6667, 0.3333, 0.1112], ["Ga", 0.8333, 0.6667, 0.1112], ["Ga", 0.8333, 0.1667, 0.1112], ["N", 0.1667, 0.6667, 0.1249], ["N", 0.3333, 1.0, 0.1249], ["N", 0.1667, 0.1667, 0.1249], ["N", 0.3333, 0.5, 0.1249], ["N", 0.5, 0.8333, 0.1249], ["N", 0.5, 0.3333, 0.1249], ["N", 0.6667, 0.6667, 0.1249], ["N", 0.8333, 1.0, 0.1249], ["N", 0.6667, 0.1667, 0.1249], ["N", 0.8333, 0.5, 0.1249], ["N", 0.0, 0.8333, 0.1249], ["N", 1.0, 0.3333, 0.1249], ["Ga", 0.1667, 0.6667, 0.1668], ["Ga", 0.3333, 1.0, 0.1668], ["Ga", 0.1667, 0.1667, 0.1668], ["Ga", 0.3333, 0.5, 0.1668], ["Ga", 0.5, 0.8333, 0.1668], ["Ga", 0.5, 0.3333, 0.1668], ["Ga", 0.6667, 0.6667, 0.1668], ["Ga", 0.8333, 1.0, 0.1668], ["Ga", 0.6667, 0.1667, 0.1668], ["Ga", 0.8333, 0.5, 0.1668], ["Ga", 0.0, 0.8333, 0.1668], ["Ga", 1.0, 0.3333, 0.1668], ["N", 0.0, 0.5, 0.1805], ["N", 0.1667, 0.8333, 0.1805], ["N", 0.0, 0.0, 0.1805], ["N", 0.1667, 0.3333, 0.1805], ["N", 0.3333, 0.6667, 0.1805], ["N", 0.3333, 0.1667, 0.1805], ["N", 0.5, 0.5, 0.1805], ["N", 0.6667, 0.8333, 0.1805], ["N", 0.5, 0.0, 0.1805], ["N", 0.6667, 0.3333, 0.1805], ["N", 0.8333, 0.6667, 0.1805], ["N", 0.8333, 0.1667, 0.1805], ["Ga", 0.0, 0.5, 0.2224], ["Ga", 0.1667, 0.8333, 0.2224], ["Ga", 0.0, 0.0, 0.2224], ["Ga", 0.1667, 0.3333, 0.2224], ["Ga", 0.3333, 0.6667, 0.2224], ["Ga", 0.3333, 0.1667, 0.2224], ["Ga", 0.5, 0.5, 0.2224], ["Ga", 0.6667, 0.8333, 0.2224], ["Ga", 0.5, 0.0, 0.2224], ["Ga", 0.6667, 0.3333, 0.2224], ["Ga", 0.8333, 0.6667, 0.2224], ["Ga", 0.8333, 0.1667, 0.2224], ["N", 0.1667, 0.6667, 0.2361], ["N", 0.3333, 1.0, 0.2361], ["N", 0.1667, 0.1667, 0.2361], ["N", 0.3333, 0.5, 0.2361], ["N", 0.5, 0.8333, 0.2361], ["N", 0.5, 0.3333, 0.2361], ["N", 0.6667, 0.6667, 0.2361], ["N", 0.8333, 1.0, 0.2361], ["N", 0.6667, 0.1667, 0.2361], ["N", 0.8333, 0.5, 0.2361], ["N", 0.0, 0.8333, 0.2361], ["N", 1.0, 0.3333, 0.2361], ["H", 0.3333, 1.0, 0.2579], ["H", 0.1667, 0.1667, 0.2579], ["H", 0.3333, 0.5, 0.2579], ["H", 0.5, 0.8333, 0.2579], ["H", 0.6667, 0.6667, 0.2579], ["H", 0.6667, 0.1667, 0.2579], ["H", 0.8333, 0.5, 0.2579], ["H", 0.0, 0.8333, 0.2579], ["H", 1.0, 0.3333, 0.2579], ["O", 0.3729, 0.39, 0.9143], ["O", 0.8443, 0.8744, 0.9152], ["Ta", 0.4415, 0.2491, 0.8607], ["O", 0.4104, 0.8399, 0.8446], ["O", 0.4295, 0.0168, 0.7374], ["O", 0.1467, 0.6058, 0.6824], ["Ta", 0.9051, 0.0133, 0.8044], ["O", 0.1444, 0.4599, 0.9144], ["O", 0.2086, 0.7756, 0.7463], ["O", 0.9057, 0.7425, 0.7511], ["Ta", 0.0919, 0.8279, 0.8746], ["O", 0.0466, 0.1369, 0.8286], ["O", 0.9953, 0.9426, 0.8697], ["O", 0.8842, 0.3913, 0.8531], ["Ta", 0.51, 0.191, 0.6622], ["Zn", 0.3331, 0.9906, 0.9375], ["Ta", 0.0652, 0.1638, 0.8701], ["Ta", 0.0173, 0.1718, 0.6627], ["O", 0.1522, 0.8548, 0.9619], ["O", 0.1743, 0.3282, 0.6398], ["O", 0.8818, 0.1645, 0.6372], ["O", 0.4652, 0.4745, 0.9613], ["O", 0.776, 0.8509, 0.8265], ["O", 0.0188, 0.182, 0.911], ["O", 0.6351, 0.1768, 0.693], ["O", 0.3236, 0.0497, 0.686], ["Ta", 0.8549, 0.2245, 0.7715], ["O", 0.7323, 0.1225, 0.7377], ["Zn", 0.4858, 0.8211, 0.9473], ["O", 0.6941, 0.7169, 0.7111], ["O", 0.1812, 0.714, 0.8874], ["O", 0.7865, 0.1068, 0.8068], ["O", 0.515, 0.9872, 0.7949], ["O", 0.9813, 0.977, 0.9631], ["Ta", 0.3285, 0.6765, 0.6774], ["O", 0.0026, 0.52, 0.6366], ["O", 0.2919, 0.5859, 0.8688], ["O", 0.265, 0.9031, 0.7952], ["O", 0.9543, 0.2727, 0.6893], ["O", 0.2462, 0.9431, 0.8529], ["O", 0.3701, 0.8448, 0.6984], ["Ta", 0.3808, 0.8392, 0.7697], ["O", 0.4759, 0.5987, 0.8267], ["Zn", 0.183, 0.9953, 0.6548], ["Ta", 0.3534, 0.3726, 0.6676], ["Ta", 0.4974, 0.3466, 0.9342], ["O", 0.8484, 0.069, 0.8655], ["O", 0.9751, 0.6793, 0.8517], ["O", 0.0845, 0.3388, 0.8649], ["O", 0.4673, 0.4816, 0.6376], ["Zn", 0.8212, 0.9908, 0.944], ["O", 0.8088, 0.9259, 0.766], ["O", 0.8765, 0.1707, 0.9625], ["O", 0.0653, 0.793, 0.693], ["Zn", 0.3113, 0.6129, 0.8253], ["O", 0.9426, 0.449, 0.9592], ["O", 0.7168, 0.685, 0.8661], ["O", 0.5295, 0.8468, 0.7448], ["Ta", 0.0055, 0.8524, 0.9387], ["O", 0.0167, 0.6604, 0.7915], ["O", 0.4227, 0.6745, 0.9167], ["O", 0.9275, 0.4536, 0.9059], ["O", 0.3773, 0.1819, 0.9581], ["Ta", 0.2288, 0.909, 0.7139], ["O", 0.3455, 0.1873, 0.6396], ["Ta", 0.6475, 0.6224, 0.8276], ["Ta", 0.783, 0.871, 0.8763], ["O", 0.6682, 0.3776, 0.9599], ["O", 0.7755, 0.1924, 0.9138], ["O", 0.4221, 0.9312, 0.9057], ["O", 0.7498, 0.5252, 0.8174], ["O", 0.8629, 0.4819, 0.6889], ["O", 0.9961, 0.1894, 0.7736], ["O", 0.1152, 0.5665, 0.8335], ["Ta", 0.9904, 0.64, 0.6624], ["O", 0.1447, 0.8128, 0.6402], ["O", 0.1568, 0.9751, 0.7419], ["O", 0.6009, 0.8877, 0.6869], ["O", 0.4833, 0.2195, 0.902], ["O", 0.6464, 0.3234, 0.6389], ["O", 0.5667, 0.132, 0.8553], ["Ta", 0.9178, 0.5241, 0.8203], ["O", 0.3321, 0.6787, 0.787], ["O", 0.6512, 0.6442, 0.7831], ["O", 0.4072, 0.1704, 0.8236], ["O", 0.1836, 0.2212, 0.6851], ["Ta", 0.0816, 0.5082, 0.8732], ["O", 0.871, 0.6719, 0.9612], ["Ta", 0.7313, 0.8356, 0.6784], ["O", 0.4699, 0.9748, 0.9613], ["Ta", 0.3077, 0.4951, 0.9366], ["O", 0.0364, 0.028, 0.6398], ["O", 0.6047, 0.8547, 0.8814], ["O", 0.3316, 0.6396, 0.9646], ["Ta", 0.4128, 0.998, 0.8264], ["O", 0.9107, 0.376, 0.7417], ["Ta", 0.5609, 0.989, 0.718], ["Zn", 0.7797, 0.1881, 0.8461], ["O", 0.8723, 0.369, 0.7958], ["O", 0.4894, 0.0379, 0.6404], ["O", 0.8916, 0.9971, 0.6863], ["Ta", 0.9534, 0.2958, 0.9299], ["O", 0.0225, 0.9317, 0.7956], ["O", 0.2574, 0.2087, 0.8692], ["O", 0.3681, 0.5331, 0.688], ["O", 0.696, 0.81, 0.6396], ["Ta", 0.402, 0.7733, 0.8836], ["Ta", 0.0855, 0.8355, 0.7736], ["Ta", 0.839, 0.5193, 0.9326], ["O", 0.5417, 0.4286, 0.8514], ["Ta", 0.7449, 0.7499, 0.7519], ["O", 0.4818, 0.3322, 0.6843], ["Ta", 0.8337, 0.318, 0.7058], ["Zn", 0.5925, 0.1107, 0.8982], ["O", 0.3548, 0.6964, 0.6389], ["O", 0.9473, 0.697, 0.911], ["O", 0.8555, 0.6645, 0.6427], ["O", 0.672, 0.4802, 0.9145], ["O", 0.1598, 0.3554, 0.9607], ["O", 0.6591, 0.849, 0.9622], ["O", 0.155, 0.9483, 0.9123]]}, "definitions": "The barrier for holes is the channel's valence edge less the insulator's, and that for electrons is the insulator's conduction edge less the channel's. By our own rule, the glass's valence edge passes over one filled level for every 20 anions, which in oxides usually puts it 0.2 to 0.7 eV under the highest, and with nitrogen can put it further. Its conduction edge passes over up to as many empty levels that are spread over fewer than ten atoms.", "run_times": ["r²SCAN and HSE06 on the channel's crystal (4 atoms): 11 s on 16 vCPUs (Intel Xeon).", "melt, quench and vibrations of the glass with PET-MAD, 6 runs (96 atoms): 1,755 to 1,874 s each on 4 vCPUs (AMD EPYC).", "r²SCAN relaxation of the glass in the DFT code, 6 runs (96 atoms): 202 to 1,377 s each on 16 vCPUs (Intel Xeon).", "levels of the glass in the DFT code, once with HSE06 and twice with dielectric-dependent PBE0, 6 runs (96 atoms): 264 to 570 s each on 16 vCPUs (Intel Xeon).", "melt and quench of the insulator on the channel with PET-MAD, 10 runs (289 atoms): 1,245 to 1,993 s each on 16 vCPUs (AMD EPYC).", "r²SCAN relaxation of the stack in the DFT code, 10 runs (379 atoms): 379 to 1,254 s each on 16 vCPUs (Intel Xeon)."]}